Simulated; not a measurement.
{"formula": "Bi25GaO39", "space_group": "P1", "property": "point defect", "of": {"defect": "O vacancy", "site": ["O", "1a", 0.972, 0.5912, 0.0987]}, "method": {"name": "DD-RSH-CAM supercell at one k-point, with the atoms held where r²SCAN left them after a search in PBEsol, and corrected for its size", "program": "VASP 6.6.1, with our DFT code for the band gap and the permittivities, and pydefect 0.10.1 for the correction", "known_error": "Seven anion vacancies' levels were 0.2 eV from measured ones on average."}, "notes": ["VASP then ran DD-RSH-CAM on four of the defect's structures and on the perfect cell, with the atoms held. Those are the states that were stable in r²SCAN or might become so, and the hybrid hasn't tested any other charge. The valence-band top is the perfect cell's highest level, moved by r²SCAN's step from its k-point to the true top, and the gap of 4.0 eV is DD-RSH-CAM's by our DFT code. These values leave out spin–orbit coupling, which narrows the ground state's gap by 0.26 eV. DD-RSH-CAM's share of exact exchange falls from 100% at short range to 17% at long range, which is the inverse of the crystal's electronic permittivity, and is half way between at 0.4 Å.", "But for a few atoms, the crystal's cell is nearly 2 copies of a smaller one. The smaller cell's bands and phonon branches are folded into this one's zone, so a gap may be direct, or a state or mode lie at Γ, only by that folding.", "In our tests on nine oxides of Zn, Cd or main-group metals, DD-RSH-CAM's gap was always wider than the measured one, by 0.7 eV on average. So this gap may be too wide, and levels may lie nearer one edge or both than is given.", "The remaining notes are on the crystal's structure and ground state.", "With spin–orbit coupling a gap in r²SCAN is usually too narrow, so it needn't be nearer the real one than the gap without."], "caution": "Some of these results are doubtful; see the notes after them.", "structure": {"cell": {"a": 8.879, "b": 8.917, "c": 14.404, "alpha": 90.49, "beta": 90.35, "gamma": 109.78}, "sites": [["Bi", "1a", 0, 0, 0], ["Bi", "1a", -0.0093, 0.3274, 0.5182], ["Bi", "1a", 0.0312, 0.6745, 0.6737], ["Bi", "1a", 0.094, 0.6238, 0.9245], ["Bi", "1a", 0.1637, 0.8296, 0.1884], ["Bi", "1a", 0.2048, 0.1954, 0.3286], ["Bi", "1a", 0.2458, 0.0747, 0.5759], ["Bi", "1a", 0.2575, 0.734, 0.435], ["Bi", "1a", 0.2844, 0.4213, 0.7579], ["Bi", "1a", 0.3459, 0.0473, 0.8391], ["Bi", "1a", 0.3502, 0.3806, 0.0089], ["Bi", "1a", 0.4443, 0.594, 0.237], ["Bi", "1a", 0.4908, 0.8289, 0.6709], ["Bi", "1a", 0.4948, 0.4823, 0.5016], ["Bi", "1a", 0.5032, 0.8379, 0.0175], ["Bi", "1a", 0.5411, 0.1866, 0.167], ["Bi", "1a", 0.593, 0.1214, 0.4161], ["Bi", "1a", 0.6543, 0.3284, 0.6891], ["Bi", "1a", 0.7102, 0.6765, 0.8521], ["Bi", "1a", 0.7547, 0.257, 0.9379], ["Bi", "1a", 0.7982, 0.9295, 0.247], ["Bi", "1a", 0.8206, 0.867, 0.5095], ["Bi", "1a", 0.8438, 0.5477, 0.3373], ["Bi", "1a", 0.9154, 0.0828, 0.7451], ["Bi", "1a", 0.9961, 0.3606, 0.1574], ["Ga", "1a", 0.7668, 0.6047, 0.0902], ["O", "1a", 0.0086, 0.1058, 0.2107], ["O", "1a", 0.0166, 0.6088, 0.4567], ["O", "1a", 0.09, 0.3192, 0.0326], ["O", "1a", 0.1558, 1.0021, 0.7067], ["O", "1a", 0.1846, 0.6669, 0.7815], ["O", "1a", 0.1971, 0.1494, 0.9042], ["O", "1a", 0.211, 0.6635, 0.2725], ["O", "1a", 0.2583, 0.7239, 0.5929], ["O", "1a", 0.2652, 0.8326, 0.9738], ["O", "1a", 0.274, 0.3154, 0.5927], ["O", "1a", 0.2945, 0.357, 0.2209], ["O", "1a", 0.3094, 0.035, 0.2794], ["O", "1a", 0.3195, 0.5284, 0.4202], ["O", "1a", 0.3334, 0.5278, 0.9015], ["O", "1a", 0.3853, 0.6059, 0.0924], ["O", "1a", 0.4484, 0.2858, 0.4044], ["O", "1a", 0.4572, 0.2952, 0.7886], ["O", "1a", 0.4773, 0.9274, 0.148], ["O", "1a", 0.4813, 0.0995, 0.604], ["O", "1a", 0.4893, 0.5909, 0.7082], ["O", "1a", 0.52, 0.1123, 0.9623], ["O", "1a", 0.5749, 0.8025, 0.537], ["O", "1a", 0.652, 0.5077, 0.1947], ["O", "1a", 0.6656, 0.5053, 0.9823], ["O", "1a", 0.6897, 0.6434, 0.404], ["O", "1a", 0.688, 0.1842, 0.2799], ["O", "1a", 0.7022, 0.1613, 0.7723], ["O", "1a", 0.7578, 0.3299, 0.4711], ["O", "1a", 0.7689, 0.2241, 0.0926], ["O", "1a", 0.7829, 0.819, 0.0941], ["O", "1a", 0.7695, 0.8501, 0.7222], ["O", "1a", 0.8127, 0.5292, 0.7844], ["O", "1a", 0.8247, 0.0418, 0.919], ["O", "1a", 0.8202, 0.0214, 0.4028], ["O", "1a", 0.8837, 0.0989, 0.5922], ["O", "1a", 0.9582, 0.7959, 0.2854], ["O", "1a", 0.9575, 0.7942, 0.9038], ["O", "1a", 0.9662, 0.4203, 0.6475], ["O", "1a", 0.972, 0.5912, 0.0987]], "relaxed_in": "r²SCAN", "starting_structure": "a calculated one from the Materials Project"}, "values": {"host_band_gap_eV": 4.05, "stable_charges": [2, 0], "further_charges_may_be_stable": true, "transition_levels": [{"charges": "+2/0", "above_valence_band_eV": 3.33, "below_conduction_band_eV": 0.71}]}, "ground_state": {"method": "r²SCAN", "program": "our DFT code", "energy_above_hull_meV_per_atom": 3, "magnetic_order": "none"}, "notes_on_the_results": {"notes": ["Charges from +2 to 0 were calculated, in a supercell of 130 atoms whose images lie 10.2 Å apart. There, at one mean-value k-point, away from Γ, VASP relaxed seven defect structures with PBEsol, and then, with r²SCAN, the best at each charge that the defect held. A relaxation stops, often at its first step in the second functional, once it is predicted to gain under 4 meV more in the first or 8 meV in the second, and that gain is counted. One that runs out of steps may have up to 50 meV left. The size correction (after Kumagai and Oba) uses a static permittivity of 38 to 48 by axis. Of three sites it is on the one that is lowest at a charge of +2, by 0.02 and 1.25 eV in PBEsol. Its other charges were started only there, and on another site its levels may differ. Of the 39 sites that O has, only three were calculated.", "As the Fermi level rises through the gap, the defect's charge goes from +2 to 0. (+2/0) lies 3.33 eV above the valence-band top and 0.71 eV below the conduction-band bottom. It takes more than one electron at once (negative U), and there the charge +1 lies 0.28 eV higher. No negative state was found to be stable in the gap.", "Counting from the valence-band top, the study from r²SCAN's energies, in HSE06's gap of 3.4 eV, has (+2/0) at 2.62 eV. That puts (+2/0) 0.80 eV below HSE06's conduction-band bottom.", "At a charge of +2, its nearest Ga (at first 1.87 Å away) moves about 0.75 Å outwards. At a charge of 0, its nearest Ga (at first 1.87 Å away) moves about 0.3 Å inwards.", "At a charge of 0, DD-RSH-CAM leaves a force of 0.8 eV/Å, net of any in the perfect cell, on an atom, so that state might gain up to some tenths of an eV by relaxing.", "No run was made at a negative charge, since the search stops where PBEsol shows no level of the defect's own for more electrons, so such a state isn't ruled out.", "The remaining notes are on the crystal's structure and ground state.", "The ground state's band edges weren't searched for again with spin–orbit coupling, so its gap with that may be too wide.", "Without spin–orbit coupling, a wide gap in r²SCAN of an oxide of Bi is typically within about 10% of the measured edge of absorption."]}, "run_times": {"this_property": ["Our DFT code, r²SCAN DFPT permittivity and Born charges with their ground state (65 atoms, 18 k-points, further k-points of its own for the field's response): 10 s on one H100 GPU.", "Our DFT code, RPA@r²SCAN dielectric matrix at one q-point with its ground state (65 atoms, 1 k-point, 4,476 empty bands, 100 eV screening cutoff): 7.5 min on 16 vCPUs (AMD EPYC).", "Our DFT code, DD-RSH-CAM single point (65 atoms, 6 k-points): 8.8 min on 32 vCPUs (AMD EPYC).", "Our DFT code, DD-RSH-CAM's screened stand-in single point with band energies (65 atoms, 6 k-points, bands at 1 k-point): 14 min on 32 vCPUs (AMD EPYC).", "Our DFT code, r²SCAN single point (65 atoms, 12 k-points): 31 s on 16 vCPUs (AMD EPYC).", "Our DFT code, HSE06 single point with band energies (65 atoms, 6 k-points, bands at 1 k-point): 9.2 min on 32 vCPUs (AMD EPYC).", "Our DFT code, r²SCAN single point with band energies (65 atoms, 18 k-points, bands at 4 k-points): 32 s on 16 vCPUs (AMD EPYC).", "Our DFT code, r²SCAN DFPT Γ-point phonons, permittivity and Born charges with their ground state (65 atoms, 18 k-points, further k-points of its own for the field's response): 2.3 h on 16 vCPUs (AMD EPYC).", "pydefect, finite-size charge corrections, 14 runs: 2 to 9 s each on 4 vCPUs (AMD EPYC), summing to 43 s.", "Its runs, timed or not, include those on the perfect crystal, and the semilocal search for the defect's structures."]}}